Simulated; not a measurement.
{"formula": "BaLaAu10", "space_group": "Pmmm", "property": "plasma frequency and Fermi velocity", "method": {"name": "r²SCAN", "program": "The DFT code and BoltzTraP2 26.3.1", "known_error": "In our tests on 28 metals, its plasma frequencies missed the measured ones by 13% in the median and were mostly too high, most of all in the magnets Fe and FeSn, at 1.7 and 2.6 times the measured."}, "notes": ["BoltzTraP2 interpolated the bands from 6720 irreducible k-points. The sums over the Fermi surface are at 300 K, without spin–orbit coupling. The plasma frequency is Drude's, unscreened. All electrons are taken to have one mean free path λ, which isn't calculated. Correlations that make electrons heavier are left out."], "structure": {"cell": {"a": 4.611, "b": 5.716, "c": 9.864}, "sites": [["Ba", "1a", 0, 0, 0], ["La", "1g", 0, 0.5, 0.5], ["Au", "1d", 0.5, 0, 0.5], ["Au", "1f", 0.5, 0.5, 0], ["Au", "2q", 0, 0, 0.3391], ["Au", "2r", 0, 0.5, 0.1746], ["Au", "4v", 0.5, 0.2543, 0.2569]], "relaxed_in": "r²SCAN", "starting_structure": "a calculated one from the Alexandria database"}, "values": {"plasma_frequency_eV": 4.72, "rms_fermi_velocity_1e5_m_per_s": 6.03, "resistivity_times_mean_free_path_1e-16_ohm_m2": 15.2, "lowest_plasma_frequency_eV": 3.42, "highest_plasma_frequency_eV": 6.55, "resistivity_times_mean_free_path_along_best_axis_1e-16_ohm_m2": 9.17, "resistivity_times_mean_free_path_along_worst_axis_1e-16_ohm_m2": 23.4}, "ground_state": {"method": "r²SCAN", "program": "dft", "energy_above_hull_meV_per_atom": 37, "magnetic_order": "none"}, "notes_on_the_results": {"notes": ["The plasma frequency is 6.55 eV along a, 3.51 along c and 3.42 along b, with a root mean square of 4.72. On their own k-mesh, these sums have 0.51 states per eV and atom at the Fermi level.", "The resistivity times λ is 9.17 × 10⁻¹⁶ Ω m² along a, 22.2 along c and 23.4 along b, with a harmonic mean of 15.2."]}, "run_times": {"this_property": ["r²SCAN single point with band energies, 23 runs (12 atoms, 180 k-points): from 12 s (bands at 60 k-points) to 43 s (bands at 609 k-points) on 16 vCPUs (AMD EPYC), summing to 12 min.", "BoltzTraP2, band interpolation and Boltzmann transport, 5 runs (12 atoms): from 5 s (7 bands, 60 irreducible k-points) to 45 s (8 bands, 2,436 irreducible k-points) on 4 vCPUs (AMD EPYC), summing to 72 s.", "BoltzTraP2, band interpolation and Boltzmann transport (12 atoms, 8 bands, 6,720 irreducible k-points): 2.3 min on 32 vCPUs (AMD EPYC).", "Together these used 4.6 vCPU-hours."]}}